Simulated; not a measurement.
{"formula": "PbFe2(SeO3)4", "space_group": "P1", "property": "magnetic ground state among collinear orders", "method": {"name": "r²SCAN+U (U = 2.5 eV on Fe)", "program": "dft", "known_error": "On oxides and halides with a U in our tests, it told rightly whether a magnet has a net moment or is an antiferromagnet in 158 of 184, missed measured ordered moments by 0.3 μB on average, and gave an order to 10 of 11 that really have none. Its competing phases and elements may have used any of our builds. Put on one zero, their energies agreed within 0.13 meV per atom in nine of ten, but about one magnetic run in fifty ended in another state."}, "notes": ["The moments are spins alone, and a site's is that within a sphere whose radius is about 0.4 of its atom's shortest bond.", "A label such as Fe1 counts that element's sites, in the structure's order.", "The values with spin–orbit coupling rest on a further run, with no atom moved and the spins started along c. All the others leave it out.", "In our tests on oxides, the gap in r²SCAN with a U missed measured ones by 0.5 eV on average, and was about as often too wide as too narrow."], "caution": "Some of these results are doubtful; see the notes after them.", "structure": {"cell": {"a": 5.252, "b": 6.793, "c": 7.711, "alpha": 94.08, "beta": 91.42, "gamma": 95.36}, "sites": [["Pb", "1a", -0.0318, 0.0023, 0.0056], ["Fe", "1a", 0.053, 0.9929, 0.4888], ["Fe", "1a", 0.5475, 0.4928, 0.9842], ["Se", "1a", 0.0377, 0.4423, 0.7304], ["Se", "1a", 0.0651, 0.5437, 0.2424], ["Se", "1a", 0.5349, 0.7897, 0.6592], ["Se", "1a", 0.5612, 0.1928, 0.3129], ["O", "1a", 0.0399, 0.7037, 0.417], ["O", "1a", 0.0621, 0.2828, 0.5543], ["O", "1a", 0.2061, 0.3423, 0.8929], ["O", "1a", 0.2655, 0.0672, 0.2793], ["O", "1a", 0.3579, 0.9826, 0.6422], ["O", "1a", 0.3768, 0.5958, 0.1938], ["O", "1a", 0.4909, 0.7483, 0.874], ["O", "1a", 0.6255, 0.2419, 0.1013], ["O", "1a", 0.7291, 0.3814, 0.7827], ["O", "1a", 0.7506, 0.0033, 0.3208], ["O", "1a", 0.834, 0.9153, 0.6874], ["O", "1a", 0.8966, 0.6455, 0.0795]], "relaxed_in": "r²SCAN+U (U = 2.5 eV on Fe)", "starting_structure": "a calculated one from the Materials Project"}, "values": {"magnetic_order": "antiferromagnetic", "kind_of_order_is_decided_in_this_method": true, "net_moment_μB_per_formula_unit": 0.0, "site_moments_μB": {"Fe1": [4.0, -4.0], "Fe2": [4.01, -4.01], "O1": [0.06, -0.06], "O2": [0.07, -0.07], "O3": [0.08, -0.08], "O4": [0.06, -0.06], "O5": [0.08, -0.08], "O6": [0.07, -0.07], "O7": [0.09, -0.09], "O8": [0.07, -0.07], "O9": [0.07, -0.07], "O10": [0.06, -0.06], "O11": [0.07, -0.07], "O12": [0.07, -0.07]}, "with_spin_orbit": {"sizes_of_spin_moments_μB": {"Fe": 4.0}}, "without_it_on_the_same_k_points": {"sizes_of_spin_moments_μB": {"Fe": 4.0}}, "list_of_orders": [{"order": "the ground state's order (spins opposed in all of the Fe1–Fe1 pairs at 5.25 Å, none of the Fe1–Fe2 pairs at 5.37 Å, none at 5.45 Å, all at 5.79 Å, half at 5.81 Å and none at 5.84 Å)", "energy_meV_per_magnetic_atom": -13.8}, {"order": "spins opposed in none of the Fe1–Fe1 pairs at 5.25 Å, all of the Fe1–Fe2 pairs at 5.37 Å, all at 5.45 Å, all at 5.79 Å, all at 5.81 Å and all at 5.84 Å", "energy_meV_per_magnetic_atom": -12.7}, {"order": "spins opposed in all of the Fe1–Fe1 pairs at 5.25 Å, none of the Fe1–Fe2 pairs at 5.37 Å, all at 5.45 Å, all at 5.79 Å, half at 5.81 Å and none at 5.84 Å", "energy_meV_per_magnetic_atom": -11.4}, {"order": "parallel spins", "energy_meV_per_magnetic_atom": 0}]}, "ground_state": {"method": "r²SCAN+U", "program": "dft", "energy_above_hull_meV_per_atom": 0}, "notes_on_the_results": {"notes": ["By their coarse meshes of k-points, the list's energies can be several meV off.", "Spins are opposed in all of the Fe1–Fe1 pairs at 5.25 Å and in all of the Fe2–Fe2 pairs at 5.25 Å. The spins form alternating (1 −1 0) layers, 4.3 Å apart.", "This is the lowest state found from 17 collinear starts. The list's distances and energies, per Fe, are from rougher runs with fewer k-points, on the structure relaxed from parallel spins. With the full k-points, and relaxed only where that promised a gain, this state lies 13.8 meV per Fe below parallel spins. Relaxing this order promised next to no gain, so its structure is the one to which the parallel start relaxed. The list leaves out further states, from −11.4 up."]}}